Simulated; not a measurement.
{"formula": "Sr4SeS3", "space_group": "P4/mmm", "property": "lattice thermal conductivity", "of": {"temperature_K": 600}, "method": {"name": "the phonons' Boltzmann equation with three-phonon, four-phonon and isotope scattering, and wave-like tunnelling between branches, on forces from r²SCAN+rVV10", "program": "The DFT code, phono3py 4.13 and FourPhonon 1.3, with our own scripts for the force constants", "known_error": "In our test of r²SCAN near 300 K on 44 crystals that are bonded in three dimensions, it lay typically 13% above single crystals' measured values and 50% above polycrystals', and one in ten was off by a factor of 2."}, "notes": ["Se and S are ordered here on sites with like surroundings, over which a real sample may mix them at random. The conductivity is the ordered model's. Scattering by disorder is left out, so the disordered alloy's may be several times lower, above all where it mixes unlike masses.", "The conductivity is a mean over directions, for the perfect lattice as it is at 0 K, whether or not that survives to this temperature.", "The force constants were fitted to the forces in 90 randomly displaced supercells, with Born charges found by perturbation theory with r²SCAN.", "The strongest bonds set the cubic forces' share, which says little of a loosely held atom.", "The carriers' medians are weighted by the heat that each mode carries, and that of the free path needn't be the product of the other two. These medians follow whichever modes still carry the heat, so more scattering can raise them.", "Branches are counted from the lowest at each wavevector.", "The phonons' mesh has 1,445 wavevectors, and a listed mode's share of the heat is that of all its equivalent wavevectors together. The modes nearest Γ also stand for the longer waves that the mesh misses, so their shares, and those of the lowest frequencies, depend on the mesh.", "Tunnelling between branches is in the conductivity, and is left out of the shares of the heat and of the medians.", "An element's sites are numbered in the order in which the structure lists them.", "Wavevectors q are in the reciprocal axes of the conventional cell.", "The remaining notes are on the crystal's structure and ground state.", "The gap in r²SCAN+rVV10 is typically 20 to 30% too narrow, by our tests."], "structure": {"cell": {"a": 4.297, "c": 12.145}, "sites": [["Sr", "1a", 0, 0, 0], ["Sr", "1b", 0, 0, 0.5], ["Sr", "2h", 0.5, 0.5, 0.2545], ["Se", "1c", 0.5, 0.5, 0], ["S", "1d", 0.5, 0.5, 0.5], ["S", "2g", 0, 0, 0.2519]], "relaxed_in": "r²SCAN+rVV10", "starting_structure": "a calculated one from the Open Quantum Materials Database"}, "values": {"conductivity_W_per_m_K": 4.2, "conductivity_by_axis_W_per_m_K": {"a": 4.6, "b": 4.6, "c": 3.4}, "isotopically_pure_conductivity_W_per_m_K": 4.3, "conductivity_in_100_nm_grains_W_per_m_K": 2.9, "conductivity_by_axis_within_one_100_nm_grain_W_per_m_K": {"a": 3.2, "b": 3.2, "c": 2.3}, "frequency_below_which_heat_is_carried_in_100_nm_grains_cm-1": {"50%": 76, "90%": 136}, "percent_of_heat_by_the_lowest_three_branches_in_100_nm_grains": 52, "lattice_thermal_diffusivity_mm2_per_s": 2.9, "isochoric_heat_capacity_MJ_per_m3_K": 1.46, "heat_carriers": {"median_free_path_nm": 19, "median_speed_km_per_s": 2.5, "median_lifetime_ps": 8.0, "percent_of_heat_capacity_that_carries_half_the_heat": 2.1}, "frequency_below_which_heat_is_carried_cm-1": {"50%": 59, "90%": 128}, "percent_of_heat_by_frequency_cm-1": {"0 to 20": 13, "20 to 40": 22, "40 to 60": 16, "60 to 80": 16, "80 to 100": 13, "100 to 120": 7, "120 to 140": 8, "140 to 160": 3, "over 160": 3}, "percent_of_heat_by_branch": {"1": 36, "2": 17, "3": 13, "4": 5, "5": 4, "6": 3, "7 to 24": 22}, "modes_that_carry_the_most_heat": [{"branch": 1, "at": "q = (1/17, 0, 0)", "equivalent_wavevectors": 4, "frequency_cm-1": 12, "speed_km_per_s": 2.6, "lifetime_ps": 290, "percent_of_heat": 4.0}, {"branch": 1, "at": "q = (1/17, 1/17, 1/5)", "equivalent_wavevectors": 8, "frequency_cm-1": 22, "speed_km_per_s": 2.5, "lifetime_ps": 140, "percent_of_heat": 3.1}, {"branch": 1, "at": "q = (1/17, 1/17, 0)", "equivalent_wavevectors": 4, "frequency_cm-1": 16, "speed_km_per_s": 2.5, "lifetime_ps": 270, "percent_of_heat": 3.1}, {"branch": 3, "at": "q = (1/17, 0, 0)", "equivalent_wavevectors": 4, "frequency_cm-1": 22, "speed_km_per_s": 4.9, "lifetime_ps": 42, "percent_of_heat": 2.1}, {"branch": 1, "at": "q = (2/17, 1/17, 0)", "equivalent_wavevectors": 8, "frequency_cm-1": 26, "speed_km_per_s": 2.4, "lifetime_ps": 110, "percent_of_heat": 2.0}, {"branch": 2, "at": "q = (0, 0, 1/5)", "equivalent_wavevectors": 2, "frequency_cm-1": 14, "speed_km_per_s": 2.5, "lifetime_ps": 230, "percent_of_heat": 2.0}, {"branch": 1, "at": "q = (0, 0, 1/5)", "equivalent_wavevectors": 2, "frequency_cm-1": 14, "speed_km_per_s": 2.5, "lifetime_ps": 230, "percent_of_heat": 2.0}, {"branch": 2, "at": "q = (1/17, 1/17, 0)", "equivalent_wavevectors": 4, "frequency_cm-1": 16, "speed_km_per_s": 2.5, "lifetime_ps": 160, "percent_of_heat": 1.9}], "heat_capacity_weighted_anharmonic_linewidth_percent_of_frequency": 2.8, "that_linewidth_without_four_phonon_scattering_percent": 1.7, "cubic_forces_at_classical_thermal_displacements_percent_of_harmonic": 25, "four_phonon_percent_of_heat_carrying_phonons_scattering": 14, "tunnelling_percent_of_conductivity": 5}, "ground_state": {"method": "r²SCAN+rVV10", "program": "dft", "energy_above_hull_meV_per_atom": 9, "magnetic_order": "none"}, "notes_on_the_results": {"notes": ["The conductivity would be 19% higher without four-phonon scattering, and 1% lower in the relaxation-time approximation.", "Our own correction for the longest sound waves, which phono3py's mesh samples poorly, gives 8% of the conductivity.", "The grains' walls are taken to scatter every phonon. The conductivity in grains includes 0.19 W/(m K) of tunnelling, which was calculated again with the walls' scattering added to the modes' widths. The values by axis within one grain include tunnelling.", "Tunnelling isn't calculated again for the mean values without four-phonon scattering and with one isotope of each element, but is held at 0.19 W/(m K).", "By the fitted force constants, the lowest optical mode at Γ is 57 cm⁻¹, moving the atoms mostly perpendicular to c, with 62% of its kinetic energy on Sr (30% on Sr1 and 28% on Sr2) and 29% on Se; and the lowest mode of the waves that double the cell, at Z, is 33 cm⁻¹, moving the atoms mostly perpendicular to c, with 60% of its kinetic energy on Sr (34% on Sr1 and 26% on Sr3) and 31% on Se. Under 40 cm⁻¹ the fit can be off by tens of cm⁻¹, and can hide a weak instability. A mode can be low because its atoms are heavy, so these shares needn't show which atom is held most loosely.", "A separate calculation of its harmonic spectrum, by frozen waves, found no imaginary mode at its own wavevectors."]}, "run_times": {"this_property": ["Drawing of randomly displaced supercells: 1 s on 4 vCPUs (AMD EPYC).", "r²SCAN+rVV10 single point, 94 runs: from 5 s (24 atoms, 12 k-points) to 24 s (40 atoms, 18 k-points) on 16 vCPUs (AMD EPYC), summing to 17 min.", "r²SCAN DFPT permittivity and Born charges with their ground state (8 atoms, 100 k-points, further k-points of its own for the field's response): 15 s on 16 vCPUs (AMD EPYC).", "phono3py and FourPhonon, phonon Boltzmann transport with three-phonon scattering and randomly sampled four-phonon processes, after a fit of force constants to given forces (8 atoms, 1,445 three-phonon q-points): 3.2 min on 16 vCPUs (AMD EPYC).", "Together these used 5.5 vCPU-hours."]}}